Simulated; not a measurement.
{"material": "amorphous SiO₂/largely crystalline HfO₂ with an oxide layer of 75% Pb and 25% Sm", "family": "dipole layers between amorphous silica and largely crystalline hafnia", "design": {"dopant": "Pb", "codopant": "Sm", "share": 25}, "added_cations_1e14_per_cm2": {"Pb": 5.44, "Sm": 1.81}, "method": "Learned potentials made this structure. NEP89 quenched the two films, and PET-MAD relaxed them, and then, with every mass set to 25 u, melted the middle of the stack at 5000 K, held it at 3200 K for 4.5 ps, cooled it to 1400 K in 9 ps and then to 100 K, and relaxed it. r²SCAN in our DFT code at 500 eV (PAW, Γ point, dipole correction) then relaxed it for up to 12 steps, towards 0.12 eV/Å. Atoms tagged 0 stayed where the potentials put them, and those tagged 2 moved as one body. The undoped stacks' and crystalline oxides' values were calculated beforehand in our DFT code, with the same PAW files. A threshold shift is the vacuum step of a blank, which is the same stack with a layer of HfO₂, less this stack's. The learned potential is poor for open 4f shells, so it melted Y in place of Sm, and only the DFT relaxation tells the two apart. There Sm is trivalent, with its 4f electrons held in the core, so their levels are left out of the gap.", "check_against_measurements": "This method missed its check: for six elements, differences between mean shifts were 0.32 V off, where 0.25 was allowed and predicting no change gives 0.44. That supports a large change's direction, and not its size. The other quantities are unchecked. No measured shift was compared for Pb. No measured shift was compared for Sm.", "limits": "There is no silicon channel, gate metal or fixed charge, and the layer was put at the interface by hand. The potentials have no explicit long-range electrostatics. PET-MAD's energies favour large dipoles more than r²SCAN's do, so it probably exaggerates differences between layers. The slab's free faces can set its gap. The melt's height is fixed by an assumed volume for each oxide, which the added thickness mostly repeats.", "note": "This is one small glass. Its step scatters from glass to glass by 0.6 to 1.2 V, depending on the layer, so only the mean of many is a prediction. A state's shares are as our DFT code divides it among the atoms, and another division would give other shares.", "caution": "Some of these results are doubtful; see the notes after them.", "zero_of_the_shifts": "The blank only adds HfO₂ to HfO₂, which should shift nothing, yet its vacuum step lies 0.26 ± 0.05 V from that of the stack with no layer, for an unknown cause. So the zero of these shifts is unsure by about that much, and those from the blank were mostly more negative than the measured ones.", "threshold_shift_of_all_cells_V": {"mean": -0.701, "standard_error": 0.072, "cells": 126, "mean_from_the_stack_with_no_layer": -0.436}, "r2SCAN": {"vacuum_step_hafnia_less_silica_eV": -0.959, "slab_gap_eV": 3.842, "highest_filled_state_shares": {"O": 0.85, "Si": 0.03, "Hf": 0.01, "Sm": 0.01, "Pb": 0.11}, "lowest_empty_state_shares": {"O": 0.39, "Si": 0.01, "Hf": 0.04, "Sm": 0.01, "Pb": 0.54}, "threshold_shift_V": -0.668, "largest_force_left_eV_per_angstrom": 0.076, "dopants": {"Pb": {"effective_coordination_number": 3.31, "oxygen_bond_angstrom": 2.334, "share_of_its_oxygens_on_Si": 0.47, "share_of_its_oxygens_on_Hf": 0.59}, "Sm": {"effective_coordination_number": 5.32, "oxygen_bond_angstrom": 2.284, "share_of_its_oxygens_on_Si": 0.6, "share_of_its_oxygens_on_Hf": 0.4}}, "Si_O_Si_bridges": 42, "oxygens_on_one_Si": 12, "O_O_bonds": 0}, "structure_from_the_learned_potentials": {"cell_angstrom": [10.5, 10.5, 30.0], "elements": "O O O Si O Si Si Si O O O O O O Si O Si Si O O O O O O Si O Si O O Si Si Si O Si O O O Si Si O O O O O O O O Si O O O Si O Si O O O O O O Si O Si O Si O Si O Si O Si O O O O O O O Hf O O O O O O Hf Hf Hf O Hf O Hf O O Hf O O O O O O O O O O Hf O O Hf O O O O Hf O Hf Hf O O O O Hf O Hf O O Hf O O O Hf Hf O O Hf Hf Hf Hf O Hf Hf O O Hf Sm Pb Pb Sm O O Pb Pb O O O O O Pb O O Pb", "tags": "10100011111111100111100011000101010111110011101110101110000000100111000011211211212212221111122212121121122211221111222221211221111121222221222111111111111111111", "positions_angstrom": [[0.822, 8.03, 10.333], [4.009, 0.845, 5.95], [8.827, 8.834, 10.04], [4.506, 9.771, 6.065], [3.148, 3.468, 6.418], [2.521, 4.906, 7.014], [3.29, 4.94, 9.964], [9.127, 2.986, 9.443], [8.078, 0.683, 11.078], [9.04, 9.544, 15.709], [9.243, 2.338, 12.688], [1.424, 9.055, 14.89], [2.093, 5.758, 10.712], [7.495, 5.317, 15.891], [5.324, 1.556, 12.353], [4.399, 2.02, 8.31], [7.486, 9.611, 6.257], [3.958, 2.022, 9.886], [5.508, 0.076, 12.856], [2.915, 0.967, 10.603], [8.937, 7.186, 17.052], [7.993, 0.663, 6.115], [10.472, 0.589, 6.5], [8.596, 8.468, 5.842], [7.687, 9.619, 10.899], [5.76, 7.313, 11.847], [9.773, 7.464, 6.398], [3.448, 8.718, 5.354], [9.188, 4.302, 8.528], [2.582, 1.272, 12.184], [3.411, 1.947, 7.013], [8.518, 8.004, 15.639], [0.634, 7.739, 5.509], [0.058, 3.11, 12.022], [2.069, 1.305, 7.671], [2.353, 10.322, 12.841], [3.55, 7.866, 10.461], [8.537, 5.52, 17.08], [2.113, 7.362, 11.031], [7.924, 3.174, 10.525], [2.666, 6.396, 6.306], [0.243, 10.16, 8.895], [7.806, 9.012, 12.392], [3.145, 3.38, 10.243], [1.327, 2.227, 12.504], [9.349, 5.873, 6.325], [6.241, 9.626, 10.092], [2.478, 8.921, 13.674], [2.047, 7.74, 12.619], [8.902, 1.745, 8.394], [5.317, 1.838, 10.734], [9.834, 4.478, 7.039], [4.718, 5.452, 10.49], [7.917, 2.121, 11.772], [10.456, 2.884, 10.388], [1.863, 9.152, 7.194], [10.144, 7.732, 7.975], [6.03, 9.548, 5.484], [9.42, 3.087, 6.234], [0.948, 4.583, 7.188], [9.185, 1.55, 6.793], [3.348, 5.159, 8.371], [5.003, 7.052, 10.479], [7.209, 9.273, 7.819], [2.166, 7.961, 6.08], [6.664, 2.407, 12.768], [10.245, 8.669, 9.303], [9.217, 7.306, 14.35], [1.078, 0.036, 7.556], [4.611, 9.432, 7.663], [5.838, 8.989, 8.618], [5.655, 7.423, 9.006], [0.519, 2.47, 19.025], [3.06, 4.238, 20.713], [1.666, 4.259, 24.594], [5.722, 2.445, 19.048], [8.081, 5.332, 18.625], [4.105, 0.75, 24.643], [9.751, 0.824, 19.468], [8.334, 7.63, 20.188], [1.701, 2.512, 22.637], [1.14, 7.893, 17.539], [1.665, 0.759, 24.59], [6.917, 7.754, 24.594], [3.069, 0.778, 20.702], [5.542, 4.253, 23.12], [0.294, 4.256, 23.118], [8.21, 6.002, 24.218], [0.541, 4.213, 20.961], [7.117, 2.459, 20.521], [3.294, 9.443, 18.954], [1.849, 5.987, 20.527], [3.099, 5.949, 18.902], [4.107, 4.252, 24.644], [5.542, 0.751, 23.121], [9.355, 0.755, 24.646], [4.313, 7.63, 17.19], [1.703, 9.504, 22.636], [3.204, 2.497, 18.83], [9.358, 4.254, 24.644], [0.551, 0.808, 21.046], [0.525, 7.864, 20.827], [9.674, 2.507, 22.828], [5.872, 9.498, 18.912], [8.336, 4.221, 20.795], [8.209, 9.502, 24.219], [9.679, 9.507, 22.83], [4.426, 2.502, 22.831], [7.205, 9.416, 20.465], [4.157, 0.583, 17.093], [6.952, 6.005, 22.635], [9.677, 6.004, 22.825], [3.057, 7.7, 20.762], [4.502, 4.225, 19.212], [5.848, 7.775, 20.944], [9.719, 4.098, 19.289], [8.208, 2.504, 24.221], [4.427, 9.501, 22.828], [6.953, 9.498, 22.637], [6.917, 4.256, 24.591], [1.667, 7.753, 24.588], [4.475, 0.748, 19.21], [1.703, 6.001, 22.632], [10.073, 8.034, 18.908], [0.316, 5.953, 19.103], [4.427, 6.002, 22.828], [0.291, 0.758, 23.12], [5.792, 0.682, 20.929], [8.502, 2.389, 18.955], [5.801, 4.215, 20.938], [1.97, 9.502, 20.55], [1.926, 2.522, 20.518], [9.359, 7.752, 24.64], [4.473, 4.219, 17.12], [0.294, 7.753, 23.116], [5.545, 7.751, 23.121], [2.958, 6.001, 24.216], [2.957, 2.504, 24.219], [4.107, 7.751, 24.644], [7.148, 5.938, 20.463], [2.958, 9.5, 24.218], [6.951, 2.502, 22.638], [6.914, 0.753, 24.591], [4.462, 7.672, 19.244], [2.875, 9.145, 16.681], [7.014, 10.287, 16.944], [5.209, 5.96, 15.871], [5.911, 8.641, 13.471], [3.873, 8.667, 14.444], [8.311, 0.669, 20.85], [9.924, 9.56, 13.574], [3.167, 2.5, 16.518], [3.856, 2.053, 12.888], [6.886, 8.194, 15.55], [8.596, 9.71, 18.708], [9.861, 4.589, 17.083], [0.601, 9.802, 19.044], [8.512, 5.366, 13.344], [5.658, 5.988, 19.077], [10.445, 4.612, 12.568], [1.54, 5.835, 17.05]]}, "structure_after_r2SCAN": {"cell_angstrom": [10.5, 10.5, 30.0], "elements": "O O O Si O Si Si Si O O O O O O Si O Si Si O O O O O O Si O Si O O Si Si Si O Si O O O Si Si O O O O O O O O Si O O O Si O Si O O O O O O Si O Si O Si O Si O Si O Si O O O O O O O Hf O O O O O O Hf Hf Hf O Hf O Hf O O Hf O O O O O O O O O O Hf O O Hf O O O O Hf O Hf Hf O O O O Hf O Hf O O Hf O O O Hf Hf O O Hf Hf Hf Hf O Hf Hf O O Hf Sm Pb Pb Sm O O Pb Pb O O O O O Pb O O Pb", "tags": "10100011111111100111100011000101010111110011101110101110000000100111000011211211212212221111122212121121122211221111222221211221111121222221222111111111111111111", "positions_angstrom": [[0.84, 7.993, 10.259], [4.009, 0.845, 5.95], [8.832, 8.838, 10.051], [4.506, 9.771, 6.065], [3.148, 3.468, 6.418], [2.521, 4.906, 7.014], [3.273, 4.866, 9.945], [9.087, 2.984, 9.442], [8.03, 0.676, 11.094], [9.047, 9.187, 15.831], [9.13, 2.385, 12.682], [1.253, 8.936, 14.731], [2.045, 5.665, 10.639], [7.423, 4.897, 15.61], [5.25, 1.44, 12.35], [4.399, 2.02, 8.31], [7.486, 9.611, 6.257], [3.917, 1.949, 9.867], [5.479, -0.003, 12.928], [2.838, 0.888, 10.511], [8.854, 6.659, 16.9], [7.993, 0.663, 6.115], [10.472, 0.589, 6.5], [8.596, 8.468, 5.842], [7.677, 9.603, 10.913], [5.864, 7.175, 11.761], [9.773, 7.464, 6.398], [3.448, 8.718, 5.354], [9.188, 4.302, 8.528], [2.491, 1.112, 12.1], [3.411, 1.947, 7.013], [8.5, 7.671, 15.602], [0.634, 7.739, 5.509], [0.019, 3.03, 12.037], [2.069, 1.305, 7.671], [2.294, 10.127, 12.682], [3.549, 7.768, 10.503], [8.428, 4.998, 16.844], [2.075, 7.256, 10.974], [7.849, 3.158, 10.491], [2.666, 6.396, 6.306], [0.243, 10.16, 8.895], [7.79, 8.986, 12.397], [3.121, 3.31, 10.236], [1.204, 2.005, 12.464], [9.349, 5.873, 6.325], [6.236, 9.608, 10.094], [2.335, 8.75, 13.548], [1.913, 7.531, 12.56], [8.902, 1.745, 8.394], [5.253, 1.692, 10.727], [9.834, 4.478, 7.039], [4.699, 5.373, 10.468], [7.823, 2.121, 11.756], [10.394, 2.864, 10.401], [1.863, 9.152, 7.194], [10.144, 7.732, 7.975], [6.03, 9.548, 5.484], [9.42, 3.087, 6.234], [0.948, 4.583, 7.188], [9.185, 1.55, 6.793], [3.348, 5.159, 8.371], [5.01, 6.968, 10.448], [7.209, 9.273, 7.819], [2.166, 7.961, 6.08], [6.548, 2.37, 12.738], [10.239, 8.672, 9.299], [9.192, 7.123, 14.254], [1.078, 0.036, 7.556], [4.611, 9.432, 7.663], [5.838, 8.989, 8.618], [5.655, 7.423, 9.006], [0.409, 1.86, 18.781], [2.948, 3.621, 20.52], [1.542, 3.632, 24.37], [5.629, 1.838, 18.842], [7.938, 4.734, 18.368], [3.981, 0.123, 24.42], [9.648, 0.206, 19.253], [8.231, 6.994, 20.0], [1.578, 1.886, 22.413], [1.007, 7.248, 17.308], [1.541, 0.132, 24.366], [6.794, 7.127, 24.371], [2.946, 0.186, 20.51], [5.419, 3.626, 22.897], [0.171, 3.629, 22.894], [8.087, 5.376, 23.994], [0.414, 3.585, 20.726], [7.024, 1.854, 20.305], [3.238, 8.848, 18.81], [1.73, 5.353, 20.306], [2.98, 5.298, 18.677], [3.984, 3.625, 24.421], [5.419, 0.125, 22.898], [9.232, 0.128, 24.422], [4.179, 7.008, 16.974], [1.58, 8.877, 22.412], [3.099, 1.905, 18.621], [9.235, 3.627, 24.42], [0.434, 0.189, 20.822], [0.421, 7.254, 20.613], [9.55, 1.88, 22.604], [5.794, 8.918, 18.7], [8.228, 3.616, 20.543], [8.085, 8.875, 23.996], [9.555, 8.88, 22.607], [4.302, 1.875, 22.607], [7.113, 8.793, 20.257], [4.148, 0.025, 16.942], [6.829, 5.378, 22.411], [9.553, 5.378, 22.601], [2.939, 7.062, 20.531], [4.395, 3.612, 19.015], [5.736, 7.163, 20.714], [9.598, 3.487, 19.024], [8.084, 1.877, 23.997], [4.304, 8.874, 22.604], [6.83, 8.872, 22.413], [6.794, 3.629, 24.367], [1.543, 7.126, 24.364], [4.379, 0.154, 19.054], [1.58, 5.374, 22.408], [9.977, 7.426, 18.715], [0.201, 5.335, 18.893], [4.304, 5.375, 22.604], [0.168, 0.131, 22.897], [5.683, 0.069, 20.723], [8.387, 1.764, 18.723], [5.688, 3.599, 20.72], [1.868, 8.891, 20.347], [1.8, 1.919, 20.294], [9.235, 7.125, 24.417], [4.437, 3.609, 16.904], [0.171, 7.126, 22.892], [5.422, 7.124, 22.897], [2.835, 5.374, 23.993], [2.834, 1.877, 23.996], [3.984, 7.124, 24.421], [7.04, 5.327, 20.234], [2.835, 8.874, 23.995], [6.827, 1.876, 22.414], [6.791, 0.126, 24.367], [4.352, 7.04, 19.028], [2.721, 8.64, 16.538], [6.904, 9.936, 16.87], [5.1, 5.35, 15.658], [5.855, 8.45, 13.49], [3.707, 8.442, 14.328], [8.204, 0.075, 20.641], [9.782, 9.621, 13.712], [3.139, 1.903, 16.292], [3.746, 1.897, 12.833], [6.875, 7.89, 15.532], [8.506, 9.075, 18.579], [9.731, 4.033, 16.851], [0.541, 9.198, 18.806], [8.516, 5.32, 13.101], [5.544, 5.37, 18.858], [10.544, 4.514, 12.63], [1.444, 5.203, 16.804]]}, "notes_on_the_results": {"known_limit": "Where our DFT code holds a lanthanide's 4f shell in the core, it uses pslibrary's PAW files with an added f projector. That projector was set by agreement with VASP, so a repeat in VASP isn't wholly independent. "}, "run_times": ["melt and quench of 2 cells with the learned potential PET-MAD, 64 runs (161 atoms): 2,015 to 6,331 s each on 4 vCPUs (AMD EPYC, Intel Xeon).", "r²SCAN relaxation in our DFT code, 127 runs (161 atoms): 126 to 974 s each on 16 vCPUs (AMD EPYC, Intel Xeon).", "HSE06 single point in our DFT code, 4 runs (161 atoms): 677 to 1,255 s each on 16 vCPUs (AMD EPYC, Intel Xeon)."]}